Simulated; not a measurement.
{"material": "amorphous Mg₀.₆Al₀.₄O₁.₂ on 4H-SiC", "family": "amorphous insulators on GaN and silicon carbide", "design": {"channel": "4H-SiC", "host": "Mg", "guest": "Al", "share": 0.4, "nitrogen": 0}, "what": "one periodic stack of amorphous Mg₀.₆Al₀.₄O₁.₂ and 4H-SiC(0001), with two interfaces", "formula": "Al22Mg33C120H24O78Si120", "method": "Quenched from the melt with the learned potential PET-MAD, and partly relaxed in r²SCAN with the channel's inner planes held. The barriers use this stack's line-up, HSE06 edges for the channel, and dielectric-dependent PBE0 edges for the vibrating glass. The channel is two mirrored halves, whose backs are capped with hydrogen and face each other across a gap.", "check_against_measurements": {"summary": "Barriers for holes were compared with 18 photoemission values from three groups, mostly of simple oxides on GaN. A change of insulator within one group's values was 0.63 eV off, against 1.03 eV for predicting no change, but among the metal oxides alone it was hardly better than predicting no change. Barriers for electrons failed the same check (1.6 eV off, no better than no change), and oxynitrides, the interface's own dipole and the other properties are unchecked.", "properties": {"barrier for holes": {"bar": "missed, with an error in a change of 0.63 eV, where 0.5 was allowed and predicting no change gives 1.03", "least_change_taken_as_resolved": "0.65 eV"}}, "failed": {"barrier for electrons": "an error in a change of 1.63 eV, against a bar of 0.50 and 1.60 for predicting no change"}}, "known_limit": "Against 12 measured cases on GaN and SiC, ten of this method's conduction edges were within about 0.8 eV, as often high as low. MgO's was about 3 eV too low, and that of an oxide of Al and Ti 1.5 eV too high. So a change in the barrier for electrons between insulators was no better than predicting none.", "caveats": ["By our own rule, a cell is partly crystallised if its cations' strongest Bragg peak is over half a perfect crystal's. Glassy ones have 0.15 to 0.4 of it, and some lie between.", "The hybrid's gaps of these glasses can miss those of real films by about 2 eV either way. Silica's is 9.9 eV against a measured 8.9 (Afanas'ev and Stesmans, 2000), and MgO's barriers on GaN are 2.3 eV for holes and 0.1 for electrons, against a measured 1.2 and 2.8 (Supardan and colleagues, 2019)."], "why_null": "On GaN, this method put the conduction edge about 3 eV too low for MgO, and 1.5 eV too high for an oxide of Al and Ti, so it gives no barrier for electrons for insulators like those.", "quench_ps": 13.8, "partly_crystallised": false, "strongest_bragg_peak_of_the_cations": 0.406, "barriers_ev": {"electrons": null, "holes": 3.138}, "r2scan_gap_at_one_k_point_ev": 2.761, "largest_force_left_ev_angstrom": 0.122, "structure_from_learned_potential": {"lattice_angstrom": [[9.228, 5.328, 0.0], [-9.228, 5.328, 0.0], [0.0, 0.0, 45.298]], "sites_fractional": [["Si", 0.0029, 0.5067, 0.6036], ["Si", 0.1659, 0.8382, 0.6049], ["Si", 0.9966, 0.0031, 0.6057], ["Si", 0.166, 0.3362, 0.6042], ["Si", 0.3325, 0.6737, 0.6044], ["Si", 0.3327, 0.1675, 0.6048], ["Si", 0.501, 0.5058, 0.605], ["Si", 0.6652, 0.8359, 0.6044], ["Si", 0.4993, 0.0019, 0.6047], ["Si", 0.6682, 0.3407, 0.6056], ["Si", 0.8317, 0.6699, 0.6057], ["Si", 0.8321, 0.1705, 0.605], ["C", 0.1669, 0.6726, 0.5903], ["C", 0.3332, 0.0021, 0.5911], ["C", 0.1658, 0.1677, 0.5913], ["C", 0.3335, 0.5051, 0.5916], ["C", 0.5005, 0.8369, 0.5907], ["C", 0.4994, 0.3364, 0.5918], ["C", 0.6675, 0.6706, 0.5909], ["C", 0.8318, 0.0034, 0.5913], ["C", 0.6654, 0.1713, 0.5918], ["C", 0.8339, 0.5047, 0.5915], ["C", 0.9983, 0.8366, 0.5919], ["C", 0.9989, 0.3367, 0.5908], ["Si", 0.1667, 0.6678, 0.549], ["Si", 0.3332, 0.0002, 0.5493], ["Si", 0.1664, 0.1665, 0.5495], ["Si", 0.3335, 0.501, 0.5496], ["Si", 0.5001, 0.8339, 0.5491], ["Si", 0.4998, 0.3337, 0.5496], ["Si", 0.667, 0.6674, 0.5493], ["Si", 0.8331, 0.0005, 0.5495], ["Si", 0.6664, 0.1676, 0.5496], ["Si", 0.8332, 0.5008, 0.5494], ["Si", 0.9995, 0.8338, 0.5497], ["Si", 0.9996, 0.3337, 0.5492], ["C", 0.1667, 0.5, 0.5356], ["C", 0.3333, 0.8333, 0.5356], ["C", 0.1667, 1.0, 0.5356], ["C", 0.3333, 0.3333, 0.5356], ["C", 0.5, 0.6667, 0.5356], ["C", 0.5, 0.1667, 0.5356], ["C", 0.6667, 0.5, 0.5356], ["C", 0.8333, 0.8333, 0.5356], ["C", 0.6667, 1.0, 0.5356], ["C", 0.8333, 0.3333, 0.5356], ["C", 0.0, 0.6667, 0.5356], ["C", 0.0, 0.1667, 0.5356], ["Si", 0.1667, 0.5, 0.4938], ["Si", 0.3333, 0.8333, 0.4938], ["Si", 0.1667, 1.0, 0.4938], ["Si", 0.3333, 0.3333, 0.4938], ["Si", 0.5, 0.6667, 0.4938], ["Si", 0.5, 0.1667, 0.4938], ["Si", 0.6667, 0.5, 0.4938], ["Si", 0.8333, 0.8333, 0.4938], ["Si", 0.6667, 1.0, 0.4938], ["Si", 0.8333, 0.3333, 0.4938], ["Si", 0.0, 0.6667, 0.4938], ["Si", 0.0, 0.1667, 0.4938], ["C", 0.1667, 0.6667, 0.4799], ["C", 0.3333, 0.0, 0.4799], ["C", 0.1667, 0.1667, 0.4799], ["C", 0.3333, 0.5, 0.4799], ["C", 0.5, 0.8333, 0.4799], ["C", 0.5, 0.3333, 0.4799], ["C", 0.6667, 0.6667, 0.4799], ["C", 0.8333, 0.0, 0.4799], ["C", 0.6667, 0.1667, 0.4799], ["C", 0.8333, 0.5, 0.4799], ["C", 0.0, 0.8333, 0.4799], ["C", 0.0, 0.3333, 0.4799], ["Si", 0.1667, 0.6667, 0.4382], ["Si", 0.3333, 0.0, 0.4382], ["Si", 0.1667, 0.1667, 0.4382], ["Si", 0.3333, 0.5, 0.4382], ["Si", 0.5, 0.8333, 0.4382], ["Si", 0.5, 0.3333, 0.4382], ["Si", 0.6667, 0.6667, 0.4382], ["Si", 0.8333, 0.0, 0.4382], ["Si", 0.6667, 0.1667, 0.4382], ["Si", 0.8333, 0.5, 0.4382], ["Si", 0.0, 0.8333, 0.4382], ["Si", 0.0, 0.3333, 0.4382], ["C", 1.0, 0.5, 0.4244], ["C", 0.1667, 0.8333, 0.4244], ["C", 0.0, 0.0, 0.4244], ["C", 0.1667, 0.3333, 0.4244], ["C", 0.3333, 0.6667, 0.4244], ["C", 0.3333, 0.1667, 0.4244], ["C", 0.5, 0.5, 0.4244], ["C", 0.6667, 0.8333, 0.4244], ["C", 0.5, 1.0, 0.4244], ["C", 0.6667, 0.3333, 0.4244], ["C", 0.8333, 0.6667, 0.4244], ["C", 0.8333, 0.1667, 0.4244], ["Si", 1.0, 0.5, 0.3826], ["Si", 0.1667, 0.8333, 0.3826], ["Si", 0.0, 0.0, 0.3826], ["Si", 0.1667, 0.3333, 0.3826], ["Si", 0.3333, 0.6667, 0.3826], ["Si", 0.3333, 0.1667, 0.3826], ["Si", 0.5, 0.5, 0.3826], ["Si", 0.6667, 0.8333, 0.3826], ["Si", 0.5, 1.0, 0.3826], ["Si", 0.6667, 0.3333, 0.3826], ["Si", 0.8333, 0.6667, 0.3826], ["Si", 0.8333, 0.1667, 0.3826], ["C", 0.1667, 0.6667, 0.3687], ["C", 0.3333, 0.0, 0.3687], ["C", 0.1667, 0.1667, 0.3687], ["C", 0.3333, 0.5, 0.3687], ["C", 0.5, 0.8333, 0.3687], ["C", 0.5, 0.3333, 0.3687], ["C", 0.6667, 0.6667, 0.3687], ["C", 0.8333, 0.0, 0.3687], ["C", 0.6667, 0.1667, 0.3687], ["C", 0.8333, 0.5, 0.3687], ["C", 0.0, 0.8333, 0.3687], ["C", 0.0, 0.3333, 0.3687], ["H", 0.1667, 0.6667, 0.3451], ["H", 0.3333, 0.0, 0.3451], ["H", 0.1667, 0.1667, 0.3451], ["H", 0.3333, 0.5, 0.3451], ["H", 0.5, 0.8333, 0.3451], ["H", 0.5, 0.3333, 0.3451], ["H", 0.6667, 0.6667, 0.3451], ["H", 0.8333, 0.0, 0.3451], ["H", 0.6667, 0.1667, 0.3451], ["H", 0.8333, 0.5, 0.3451], ["H", 0.0, 0.8333, 0.3451], ["H", 0.0, 0.3333, 0.3451], ["Si", 0.0013, 0.5075, 0.9997], ["Si", 0.1725, 0.836, 0.9999], ["Si", 0.0022, 0.0017, 0.9995], ["Si", 0.1655, 0.3354, 0.0001], ["Si", 0.3337, 0.675, 0.9999], ["Si", 0.3363, 0.1704, 0.999], ["Si", 0.5011, 0.5032, 0.9983], ["Si", 0.6673, 0.835, 0.9998], ["Si", 0.499, 0.0019, 0.0006], ["Si", 0.6674, 0.3384, 0.0], ["Si", 0.8328, 0.6679, 0.0003], ["Si", 0.8326, 0.1671, 0.0003], ["C", 0.1684, 0.6705, 0.0146], ["C", 0.3346, 0.0039, 0.014], ["C", 0.1684, 0.1701, 0.0133], ["C", 0.3336, 0.5043, 0.0121], ["C", 0.5012, 0.8367, 0.014], ["C", 0.5, 0.3371, 0.0134], ["C", 0.6657, 0.6677, 0.0137], ["C", 0.8351, 0.0014, 0.0135], ["C", 0.6661, 0.1689, 0.0135], ["C", 0.8334, 0.5026, 0.0143], ["C", 0.0028, 0.835, 0.0132], ["C", 1.0, 0.336, 0.0135], ["Si", 0.1669, 0.6673, 0.0558], ["Si", 0.3335, 0.0008, 0.0556], ["Si", 0.167, 0.1672, 0.0553], ["Si", 0.3335, 0.5009, 0.055], ["Si", 0.5001, 0.8339, 0.0557], ["Si", 0.5, 0.3342, 0.0553], ["Si", 0.6662, 0.6664, 0.0554], ["Si", 0.8337, 0.0001, 0.0554], ["Si", 0.6664, 0.167, 0.0555], ["Si", 0.8333, 0.5004, 0.0556], ["Si", 0.0006, 0.8335, 0.0553], ["Si", 0.0, 0.3338, 0.0554], ["C", 0.1667, 0.5, 0.0694], ["C", 0.3333, 0.8333, 0.0694], ["C", 0.1667, 1.0, 0.0694], ["C", 0.3333, 0.3333, 0.0694], ["C", 0.5, 0.6667, 0.0694], ["C", 0.5, 0.1667, 0.0694], ["C", 0.6667, 0.5, 0.0694], ["C", 0.8333, 0.8333, 0.0694], ["C", 0.6667, 1.0, 0.0694], ["C", 0.8333, 0.3333, 0.0694], ["C", 0.0, 0.6667, 0.0694], ["C", 0.0, 0.1667, 0.0694], ["Si", 0.1667, 0.5, 0.1112], ["Si", 0.3333, 0.8333, 0.1112], ["Si", 0.1667, 1.0, 0.1112], ["Si", 0.3333, 0.3333, 0.1112], ["Si", 0.5, 0.6667, 0.1112], ["Si", 0.5, 0.1667, 0.1112], ["Si", 0.6667, 0.5, 0.1112], ["Si", 0.8333, 0.8333, 0.1112], ["Si", 0.6667, 1.0, 0.1112], ["Si", 0.8333, 0.3333, 0.1112], ["Si", 0.0, 0.6667, 0.1112], ["Si", 0.0, 0.1667, 0.1112], ["C", 0.1667, 0.6667, 0.1251], ["C", 0.3333, 0.0, 0.1251], ["C", 0.1667, 0.1667, 0.1251], ["C", 0.3333, 0.5, 0.1251], ["C", 0.5, 0.8333, 0.1251], ["C", 0.5, 0.3333, 0.1251], ["C", 0.6667, 0.6667, 0.1251], ["C", 0.8333, 0.0, 0.1251], ["C", 0.6667, 0.1667, 0.1251], ["C", 0.8333, 0.5, 0.1251], ["C", 0.0, 0.8333, 0.1251], ["C", 0.0, 0.3333, 0.1251], ["Si", 0.1667, 0.6667, 0.1668], ["Si", 0.3333, 0.0, 0.1668], ["Si", 0.1667, 0.1667, 0.1668], ["Si", 0.3333, 0.5, 0.1668], ["Si", 0.5, 0.8333, 0.1668], ["Si", 0.5, 0.3333, 0.1668], ["Si", 0.6667, 0.6667, 0.1668], ["Si", 0.8333, 0.0, 0.1668], ["Si", 0.6667, 0.1667, 0.1668], ["Si", 0.8333, 0.5, 0.1668], ["Si", 0.0, 0.8333, 0.1668], ["Si", 0.0, 0.3333, 0.1668], ["C", 1.0, 0.5, 0.1805], ["C", 0.1667, 0.8333, 0.1805], ["C", 0.0, 0.0, 0.1805], ["C", 0.1667, 0.3333, 0.1805], ["C", 0.3333, 0.6667, 0.1805], ["C", 0.3333, 0.1667, 0.1805], ["C", 0.5, 0.5, 0.1805], ["C", 0.6667, 0.8333, 0.1805], ["C", 0.5, 1.0, 0.1805], ["C", 0.6667, 0.3333, 0.1805], ["C", 0.8333, 0.6667, 0.1805], ["C", 0.8333, 0.1667, 0.1805], ["Si", 1.0, 0.5, 0.2223], ["Si", 0.1667, 0.8333, 0.2223], ["Si", 0.0, 0.0, 0.2223], ["Si", 0.1667, 0.3333, 0.2223], ["Si", 0.3333, 0.6667, 0.2223], ["Si", 0.3333, 0.1667, 0.2223], ["Si", 0.5, 0.5, 0.2223], ["Si", 0.6667, 0.8333, 0.2223], ["Si", 0.5, 1.0, 0.2223], ["Si", 0.6667, 0.3333, 0.2223], ["Si", 0.8333, 0.6667, 0.2223], ["Si", 0.8333, 0.1667, 0.2223], ["C", 0.1667, 0.6667, 0.2363], ["C", 0.3333, 0.0, 0.2363], ["C", 0.1667, 0.1667, 0.2363], ["C", 0.3333, 0.5, 0.2363], ["C", 0.5, 0.8333, 0.2363], ["C", 0.5, 0.3333, 0.2363], ["C", 0.6667, 0.6667, 0.2363], ["C", 0.8333, 0.0, 0.2363], ["C", 0.6667, 0.1667, 0.2363], ["C", 0.8333, 0.5, 0.2363], ["C", 0.0, 0.8333, 0.2363], ["C", 0.0, 0.3333, 0.2363], ["H", 0.1667, 0.6667, 0.2599], ["H", 0.3333, 0.0, 0.2599], ["H", 0.1667, 0.1667, 0.2599], ["H", 0.3333, 0.5, 0.2599], ["H", 0.5, 0.8333, 0.2599], ["H", 0.5, 0.3333, 0.2599], ["H", 0.6667, 0.6667, 0.2599], ["H", 0.8333, 0.0, 0.2599], ["H", 0.6667, 0.1667, 0.2599], ["H", 0.8333, 0.5, 0.2599], ["H", 0.0, 0.8333, 0.2599], ["H", 0.0, 0.3333, 0.2599], ["Mg", 0.1739, 0.9624, 0.8888], ["O", 0.9204, 0.9636, 0.7447], ["O", 0.1231, 0.2537, 0.761], ["O", 0.297, 0.1366, 0.7462], ["Mg", 0.1654, 0.1786, 0.6631], ["O", 0.4982, 0.9971, 0.6412], ["Al", 0.8979, 0.2794, 0.7136], ["O", 0.793, 0.8239, 0.6894], ["O", 0.4351, 0.9171, 0.845], ["Mg", 0.4832, 0.3432, 0.6672], ["Al", 0.3547, 0.848, 0.9414], ["Mg", 0.823, 0.01, 0.6672], ["Mg", 0.7763, 0.3547, 0.7572], ["O", 0.5165, 0.5153, 0.6408], ["Mg", 0.0954, 0.336, 0.8228], ["O", 0.8322, 0.6692, 0.9642], ["O", 0.0298, 0.5413, 0.8654], ["O", 0.9366, 0.3287, 0.9075], ["Mg", 0.6645, 0.1727, 0.9466], ["Al", 0.8328, 0.8377, 0.888], ["Mg", 0.6786, 0.5109, 0.942], ["O", 0.2461, 0.1634, 0.9035], ["O", 0.1572, 0.3289, 0.6398], ["O", 0.9954, 0.6523, 0.6844], ["O", 0.1874, 0.8363, 0.9634], ["Mg", 0.5927, 0.3354, 0.8133], ["Mg", 0.9115, 0.115, 0.7694], ["O", 0.2338, 0.8398, 0.7948], ["Al", 0.3072, 0.0038, 0.6708], ["O", 0.6022, 0.3384, 0.7404], ["Mg", 0.1494, 0.1574, 0.7232], ["O", 0.163, 0.3356, 0.9622], ["Al", 0.7565, 0.8295, 0.727], ["O", 0.9138, 0.1817, 0.8092], ["O", 0.7585, 0.6857, 0.7478], ["Mg", 0.946, 0.6385, 0.8873], ["O", 0.2472, 0.6513, 0.7499], ["O", 0.3169, 0.8409, 0.6838], ["O", 0.7434, 0.1215, 0.8639], ["O", 0.8286, 0.1716, 0.9642], ["O", 0.3344, 0.172, 0.9629], ["Al", 0.7933, 0.0503, 0.8338], ["Mg", 0.7518, 0.3042, 0.8845], ["O", 0.6703, 0.9163, 0.8117], ["O", 0.4919, 0.9997, 0.9637], ["Mg", 0.653, 0.1727, 0.6654], ["O", 0.076, 0.795, 0.7433], ["Mg", 0.2694, 0.9403, 0.7576], ["O", 0.9827, 0.197, 0.6942], ["Al", 0.4598, 0.1747, 0.7281], ["Al", 0.6732, 0.5135, 0.8696], ["Al", 0.9488, 0.8233, 0.7594], ["O", 0.1657, 0.841, 0.6417], ["O", 0.1785, 0.5355, 0.689], ["Al", 0.6464, 0.6696, 0.6652], ["O", 0.4511, 0.6632, 0.8455], ["O", 0.4664, 0.0184, 0.7403], ["Mg", 0.9165, 0.4801, 0.8263], ["O", 0.4048, 0.1709, 0.8074], ["Al", 0.4451, 0.5086, 0.8304], ["O", 0.6639, 0.8341, 0.9645], ["O", 0.9828, 0.8235, 0.9047], ["Al", 0.1663, 0.6759, 0.6639], ["O", 0.6329, 0.9923, 0.6885], ["Al", 0.9534, 0.858, 0.8352], ["Al", 0.0956, 0.4451, 0.8861], ["Mg", 0.988, 0.3458, 0.9481], ["O", 0.7169, 0.3972, 0.849], ["O", 0.2648, 0.5182, 0.9049], ["Al", 0.6639, 0.8517, 0.9274], ["O", 0.0167, 0.5203, 0.64], ["Mg", 0.0072, 0.8247, 0.9476], ["O", 0.3139, 0.931, 0.9108], ["Al", 0.6101, 0.0037, 0.7271], ["Mg", 0.9102, 0.1482, 0.8873], ["Mg", 0.5928, 0.5061, 0.7283], ["Mg", 0.9883, 0.8375, 0.6708], ["Al", 0.4761, 0.8361, 0.6666], ["O", 0.664, 0.5226, 0.6869], ["O", 0.7746, 0.1548, 0.7408], ["O", 0.4988, 0.5047, 0.9615], ["O", 0.8257, 0.6961, 0.8578], ["Mg", 0.4026, 0.1393, 0.925], ["O", 0.3279, 0.6975, 0.6402], ["O", 0.8258, 0.3448, 0.6861], ["O", 0.6028, 0.8418, 0.7399], ["O", 0.7508, 0.4965, 0.9027], ["Mg", 0.7465, 0.6133, 0.79], ["O", 0.6752, 0.3534, 0.6424], ["Al", 0.2286, 0.6811, 0.7893], ["O", 0.4202, 0.5417, 0.7346], ["O", 0.9685, 0.4279, 0.7383], ["Mg", 0.0867, 0.6359, 0.7223], ["O", 0.6574, 0.8299, 0.6412], ["O", 0.8841, 0.9609, 0.8542], ["O", 0.281, 0.3527, 0.8218], ["O", 0.6554, 0.7096, 0.9032], ["O", 0.4861, 0.454, 0.8659], ["O", 0.0154, 0.0006, 0.9635], ["O", 0.3309, 0.1598, 0.6415], ["O", 0.1602, 0.0174, 0.688], ["Mg", 0.128, 0.4355, 0.7603], ["Mg", 0.5146, 0.9922, 0.8844], ["Al", 0.3361, 0.5163, 0.6967], ["O", 0.5853, 0.1723, 0.9084], ["Mg", 0.3129, 0.9818, 0.8255], ["O", 0.1002, 0.506, 0.8016], ["O", 0.3363, 0.6899, 0.9631], ["O", 0.9165, 0.8064, 0.798], ["O", 0.6631, 0.3396, 0.9639], ["O", 0.4907, 0.6796, 0.6829], ["Mg", 0.4564, 0.6563, 0.8878], ["Al", 0.8181, 0.5062, 0.6702], ["Al", 0.4348, 0.6928, 0.7534], ["O", 0.4992, 0.8385, 0.9144], ["Mg", 0.3306, 0.5188, 0.9457], ["O", 0.4106, 0.7118, 0.7917], ["O", 0.8227, 0.6663, 0.6427], ["O", 0.8303, 0.9767, 0.9111], ["O", 0.0066, 0.5142, 0.9644], ["O", 0.9876, 0.0028, 0.6422], ["Al", 0.4958, 0.8187, 0.8243], ["O", 0.4689, 0.1602, 0.6886], ["O", 0.0903, 0.2998, 0.8657], ["Mg", 0.0152, 0.3544, 0.6618], ["O", 0.8289, 0.1718, 0.6413], ["Mg", 0.1683, 0.1673, 0.9436], ["O", 0.5609, 0.5057, 0.8047], ["Mg", 0.2951, 0.2436, 0.785], ["Mg", 0.2731, 0.2919, 0.8694], ["O", 0.1315, 0.9331, 0.8472], ["O", 0.313, 0.34, 0.6911], ["O", 0.7911, 0.4566, 0.7926]]}, "structure_after_r2scan": {"lattice_angstrom": [[9.228, 5.328, 0.0], [-9.228, 5.328, 0.0], [0.0, 0.0, 45.298]], "sites_fractional": [["Si", 0.0015, 0.5021, 0.6038], ["Si", 0.1648, 0.8336, 0.605], ["Si", 0.9959, 0.9988, 0.6059], ["Si", 0.165, 0.3315, 0.6046], ["Si", 0.3313, 0.6689, 0.6044], ["Si", 0.3314, 0.1632, 0.605], ["Si", 0.5, 0.5011, 0.6051], ["Si", 0.6632, 0.8313, 0.6046], ["Si", 0.4975, 0.9974, 0.6049], ["Si", 0.6673, 0.3359, 0.6058], ["Si", 0.8303, 0.666, 0.6057], ["Si", 0.8308, 0.1657, 0.6051], ["C", 0.1656, 0.6684, 0.5904], ["C", 0.3319, 0.9983, 0.5912], ["C", 0.165, 0.1642, 0.5914], ["C", 0.3324, 0.5009, 0.5918], ["C", 0.4991, 0.8331, 0.5907], ["C", 0.4986, 0.3324, 0.5919], ["C", 0.6661, 0.6669, 0.591], ["C", 0.8307, 0.9991, 0.5914], ["C", 0.6643, 0.1672, 0.5919], ["C", 0.8329, 0.501, 0.5916], ["C", 0.9976, 0.8328, 0.592], ["C", 0.9981, 0.3329, 0.591], ["Si", 0.1665, 0.6671, 0.5491], ["Si", 0.333, 0.9995, 0.5494], ["Si", 0.1662, 0.1658, 0.5496], ["Si", 0.3333, 0.5002, 0.5497], ["Si", 0.4999, 0.8333, 0.5492], ["Si", 0.4997, 0.3329, 0.5498], ["Si", 0.6668, 0.6668, 0.5494], ["Si", 0.8329, 0.9997, 0.5496], ["Si", 0.6661, 0.1668, 0.5498], ["Si", 0.833, 0.5001, 0.5496], ["Si", 0.9994, 0.8331, 0.5498], ["Si", 0.9994, 0.333, 0.5494], ["C", 0.1667, 0.5, 0.5356], ["C", 0.3333, 0.8333, 0.5356], ["C", 0.1667, 1.0, 0.5356], ["C", 0.3333, 0.3333, 0.5356], ["C", 0.5, 0.6667, 0.5356], ["C", 0.5, 0.1667, 0.5356], ["C", 0.6667, 0.5, 0.5356], ["C", 0.8333, 0.8333, 0.5356], ["C", 0.6667, 1.0, 0.5356], ["C", 0.8333, 0.3333, 0.5356], ["C", 0.0, 0.6667, 0.5356], ["C", 0.0, 0.1667, 0.5356], ["Si", 0.1667, 0.5, 0.4938], ["Si", 0.3333, 0.8333, 0.4938], ["Si", 0.1667, 1.0, 0.4938], ["Si", 0.3333, 0.3333, 0.4938], ["Si", 0.5, 0.6667, 0.4938], ["Si", 0.5, 0.1667, 0.4938], ["Si", 0.6667, 0.5, 0.4938], ["Si", 0.8333, 0.8333, 0.4938], ["Si", 0.6667, 1.0, 0.4938], ["Si", 0.8333, 0.3333, 0.4938], ["Si", 0.0, 0.6667, 0.4938], ["Si", 0.0, 0.1667, 0.4938], ["C", 0.1667, 0.6667, 0.4799], ["C", 0.3333, 0.0, 0.4799], ["C", 0.1667, 0.1667, 0.4799], ["C", 0.3333, 0.5, 0.4799], ["C", 0.5, 0.8333, 0.4799], ["C", 0.5, 0.3333, 0.4799], ["C", 0.6667, 0.6667, 0.4799], ["C", 0.8333, 0.0, 0.4799], ["C", 0.6667, 0.1667, 0.4799], ["C", 0.8333, 0.5, 0.4799], ["C", 0.0, 0.8333, 0.4799], ["C", 0.0, 0.3333, 0.4799], ["Si", 0.1667, 0.6667, 0.4382], ["Si", 0.3333, 0.0, 0.4382], ["Si", 0.1667, 0.1667, 0.4382], ["Si", 0.3333, 0.5, 0.4382], ["Si", 0.5, 0.8333, 0.4382], ["Si", 0.5, 0.3333, 0.4382], ["Si", 0.6667, 0.6667, 0.4382], ["Si", 0.8333, 0.0, 0.4382], ["Si", 0.6667, 0.1667, 0.4382], ["Si", 0.8333, 0.5, 0.4382], ["Si", 0.0, 0.8333, 0.4382], ["Si", 0.0, 0.3333, 0.4382], ["C", 1.0, 0.5, 0.4244], ["C", 0.1667, 0.8333, 0.4244], ["C", 0.0, 0.0, 0.4244], ["C", 0.1667, 0.3333, 0.4244], ["C", 0.3333, 0.6667, 0.4244], ["C", 0.3333, 0.1667, 0.4244], ["C", 0.5, 0.5, 0.4244], ["C", 0.6667, 0.8333, 0.4244], ["C", 0.5, 1.0, 0.4244], ["C", 0.6667, 0.3333, 0.4244], ["C", 0.8333, 0.6667, 0.4244], ["C", 0.8333, 0.1667, 0.4244], ["Si", 1.0, 0.5, 0.3826], ["Si", 0.1667, 0.8333, 0.3826], ["Si", 0.0, 0.0, 0.3826], ["Si", 0.1667, 0.3333, 0.3826], ["Si", 0.3333, 0.6667, 0.3826], ["Si", 0.3333, 0.1667, 0.3826], ["Si", 0.5, 0.5, 0.3826], ["Si", 0.6667, 0.8333, 0.3826], ["Si", 0.5, 1.0, 0.3826], ["Si", 0.6667, 0.3333, 0.3826], ["Si", 0.8333, 0.6667, 0.3826], ["Si", 0.8333, 0.1667, 0.3826], ["C", 0.1667, 0.6667, 0.3687], ["C", 0.3333, 0.0, 0.3687], ["C", 0.1667, 0.1667, 0.3687], ["C", 0.3333, 0.5, 0.3687], ["C", 0.5, 0.8333, 0.3687], ["C", 0.5, 0.3333, 0.3687], ["C", 0.6667, 0.6667, 0.3687], ["C", 0.8333, 0.0, 0.3687], ["C", 0.6667, 0.1667, 0.3687], ["C", 0.8333, 0.5, 0.3687], ["C", 0.0, 0.8333, 0.3687], ["C", 0.0, 0.3333, 0.3687], ["H", 0.1667, 0.6667, 0.3451], ["H", 0.3333, 0.0, 0.3451], ["H", 0.1667, 0.1667, 0.3451], ["H", 0.3333, 0.5, 0.3451], ["H", 0.5, 0.8333, 0.3451], ["H", 0.5, 0.3333, 0.3451], ["H", 0.6667, 0.6667, 0.3451], ["H", 0.8333, 0.0, 0.3451], ["H", 0.6667, 0.1667, 0.3451], ["H", 0.8333, 0.5, 0.3451], ["H", 0.0, 0.8333, 0.3451], ["H", 0.0, 0.3333, 0.3451], ["Si", 0.0015, 0.5041, 0.9995], ["Si", 0.1728, 0.8328, 1.0], ["Si", 0.0026, 0.9987, 0.9995], ["Si", 0.1662, 0.3315, 0.0003], ["Si", 0.3336, 0.6708, 0.0003], ["Si", 0.337, 0.1671, 0.9992], ["Si", 0.5022, 0.5002, 0.9985], ["Si", 0.6678, 0.8324, 0.0002], ["Si", 0.4987, 0.9983, 0.0008], ["Si", 0.6673, 0.3348, 1.0], ["Si", 0.8322, 0.6645, 0.0003], ["Si", 0.8329, 0.1639, 0.0006], ["C", 0.1683, 0.6672, 0.0146], ["C", 0.3349, 0.0011, 0.0141], ["C", 0.169, 0.1669, 0.0133], ["C", 0.3341, 0.5012, 0.0122], ["C", 0.5012, 0.8337, 0.0141], ["C", 0.5006, 0.3343, 0.0135], ["C", 0.6662, 0.6655, 0.0138], ["C", 0.8357, 0.9989, 0.0136], ["C", 0.6661, 0.1659, 0.0136], ["C", 0.8337, 0.4996, 0.0141], ["C", 0.0025, 0.8318, 0.0131], ["C", 0.0007, 0.3334, 0.0135], ["Si", 0.1668, 0.6667, 0.0557], ["Si", 0.3334, 0.0002, 0.0556], ["Si", 0.167, 0.1666, 0.0553], ["Si", 0.3336, 0.5002, 0.055], ["Si", 0.5, 0.8333, 0.0556], ["Si", 0.5001, 0.3338, 0.0552], ["Si", 0.6663, 0.6658, 0.0554], ["Si", 0.8339, 0.9997, 0.0554], ["Si", 0.6662, 0.1664, 0.0555], ["Si", 0.8333, 0.4998, 0.0555], ["Si", 0.0005, 0.8328, 0.0552], ["Si", 0.0001, 0.3334, 0.0553], ["C", 0.1667, 0.5, 0.0694], ["C", 0.3333, 0.8333, 0.0694], ["C", 0.1667, 1.0, 0.0694], ["C", 0.3333, 0.3333, 0.0694], ["C", 0.5, 0.6667, 0.0694], ["C", 0.5, 0.1667, 0.0694], ["C", 0.6667, 0.5, 0.0694], ["C", 0.8333, 0.8333, 0.0694], ["C", 0.6667, 1.0, 0.0694], ["C", 0.8333, 0.3333, 0.0694], ["C", 0.0, 0.6667, 0.0694], ["C", 0.0, 0.1667, 0.0694], ["Si", 0.1667, 0.5, 0.1112], ["Si", 0.3333, 0.8333, 0.1112], ["Si", 0.1667, 1.0, 0.1112], ["Si", 0.3333, 0.3333, 0.1112], ["Si", 0.5, 0.6667, 0.1112], ["Si", 0.5, 0.1667, 0.1112], ["Si", 0.6667, 0.5, 0.1112], ["Si", 0.8333, 0.8333, 0.1112], ["Si", 0.6667, 1.0, 0.1112], ["Si", 0.8333, 0.3333, 0.1112], ["Si", 0.0, 0.6667, 0.1112], ["Si", 0.0, 0.1667, 0.1112], ["C", 0.1667, 0.6667, 0.1251], ["C", 0.3333, 0.0, 0.1251], ["C", 0.1667, 0.1667, 0.1251], ["C", 0.3333, 0.5, 0.1251], ["C", 0.5, 0.8333, 0.1251], ["C", 0.5, 0.3333, 0.1251], ["C", 0.6667, 0.6667, 0.1251], ["C", 0.8333, 0.0, 0.1251], ["C", 0.6667, 0.1667, 0.1251], ["C", 0.8333, 0.5, 0.1251], ["C", 0.0, 0.8333, 0.1251], ["C", 0.0, 0.3333, 0.1251], ["Si", 0.1667, 0.6667, 0.1668], ["Si", 0.3333, 0.0, 0.1668], ["Si", 0.1667, 0.1667, 0.1668], ["Si", 0.3333, 0.5, 0.1668], ["Si", 0.5, 0.8333, 0.1668], ["Si", 0.5, 0.3333, 0.1668], ["Si", 0.6667, 0.6667, 0.1668], ["Si", 0.8333, 0.0, 0.1668], ["Si", 0.6667, 0.1667, 0.1668], ["Si", 0.8333, 0.5, 0.1668], ["Si", 0.0, 0.8333, 0.1668], ["Si", 0.0, 0.3333, 0.1668], ["C", 1.0, 0.5, 0.1805], ["C", 0.1667, 0.8333, 0.1805], ["C", 0.0, 0.0, 0.1805], ["C", 0.1667, 0.3333, 0.1805], ["C", 0.3333, 0.6667, 0.1805], ["C", 0.3333, 0.1667, 0.1805], ["C", 0.5, 0.5, 0.1805], ["C", 0.6667, 0.8333, 0.1805], ["C", 0.5, 1.0, 0.1805], ["C", 0.6667, 0.3333, 0.1805], ["C", 0.8333, 0.6667, 0.1805], ["C", 0.8333, 0.1667, 0.1805], ["Si", 1.0, 0.5, 0.2223], ["Si", 0.1667, 0.8333, 0.2223], ["Si", 0.0, 0.0, 0.2223], ["Si", 0.1667, 0.3333, 0.2223], ["Si", 0.3333, 0.6667, 0.2223], ["Si", 0.3333, 0.1667, 0.2223], ["Si", 0.5, 0.5, 0.2223], ["Si", 0.6667, 0.8333, 0.2223], ["Si", 0.5, 1.0, 0.2223], ["Si", 0.6667, 0.3333, 0.2223], ["Si", 0.8333, 0.6667, 0.2223], ["Si", 0.8333, 0.1667, 0.2223], ["C", 0.1667, 0.6667, 0.2363], ["C", 0.3333, 0.0, 0.2363], ["C", 0.1667, 0.1667, 0.2363], ["C", 0.3333, 0.5, 0.2363], ["C", 0.5, 0.8333, 0.2363], ["C", 0.5, 0.3333, 0.2363], ["C", 0.6667, 0.6667, 0.2363], ["C", 0.8333, 0.0, 0.2363], ["C", 0.6667, 0.1667, 0.2363], ["C", 0.8333, 0.5, 0.2363], ["C", 0.0, 0.8333, 0.2363], ["C", 0.0, 0.3333, 0.2363], ["H", 0.1667, 0.6667, 0.2599], ["H", 0.3333, 0.0, 0.2599], ["H", 0.1667, 0.1667, 0.2599], ["H", 0.3333, 0.5, 0.2599], ["H", 0.5, 0.8333, 0.2599], ["H", 0.5, 0.3333, 0.2599], ["H", 0.6667, 0.6667, 0.2599], ["H", 0.8333, 0.0, 0.2599], ["H", 0.6667, 0.1667, 0.2599], ["H", 0.8333, 0.5, 0.2599], ["H", 0.0, 0.8333, 0.2599], ["H", 0.0, 0.3333, 0.2599], ["Mg", 0.1745, 0.9431, 0.8892], ["O", 0.9235, 0.9448, 0.7452], ["O", 0.1248, 0.2323, 0.7622], ["O", 0.2977, 0.1156, 0.7471], ["Mg", 0.1634, 0.1708, 0.664], ["O", 0.4953, 0.99, 0.6414], ["Al", 0.8983, 0.2624, 0.7136], ["O", 0.7937, 0.8127, 0.6894], ["O", 0.438, 0.8912, 0.8457], ["Mg", 0.4829, 0.3328, 0.6668], ["Al", 0.357, 0.8383, 0.942], ["Mg", 0.8225, 0.9998, 0.6668], ["Mg", 0.777, 0.3335, 0.757], ["O", 0.5176, 0.5079, 0.6409], ["Mg", 0.1018, 0.315, 0.8229], ["O", 0.8309, 0.6633, 0.9642], ["O", 0.0306, 0.5191, 0.8655], ["O", 0.9428, 0.3105, 0.9077], ["Mg", 0.6658, 0.1663, 0.9471], ["Al", 0.8329, 0.8154, 0.8886], ["Mg", 0.6793, 0.5042, 0.9415], ["O", 0.246, 0.1446, 0.9036], ["O", 0.1553, 0.321, 0.6401], ["O", 0.9952, 0.6418, 0.6847], ["O", 0.188, 0.8315, 0.9635], ["Mg", 0.5954, 0.3088, 0.8136], ["Mg", 0.9119, 0.0951, 0.7703], ["O", 0.2369, 0.8182, 0.795], ["Al", 0.3076, 0.9935, 0.6706], ["O", 0.6019, 0.3206, 0.741], ["Mg", 0.1467, 0.131, 0.7244], ["O", 0.165, 0.3298, 0.9625], ["Al", 0.7594, 0.8122, 0.7273], ["O", 0.9177, 0.1626, 0.8103], ["O", 0.7603, 0.6669, 0.7478], ["Mg", 0.9504, 0.6187, 0.8883], ["O", 0.2503, 0.6333, 0.7503], ["O", 0.317, 0.8305, 0.6838], ["O", 0.7481, 0.1004, 0.8648], ["O", 0.8298, 0.167, 0.9646], ["O", 0.3356, 0.166, 0.963], ["Al", 0.7968, 0.0293, 0.8345], ["Mg", 0.7572, 0.2829, 0.885], ["O", 0.6743, 0.8995, 0.8115], ["O", 0.4916, 0.9936, 0.9637], ["Mg", 0.6523, 0.1624, 0.6654], ["O", 0.0777, 0.7751, 0.7437], ["Mg", 0.272, 0.9181, 0.7578], ["O", 0.9832, 0.1825, 0.6937], ["Al", 0.4599, 0.1571, 0.7283], ["Al", 0.6778, 0.4875, 0.8695], ["Al", 0.9503, 0.8027, 0.7597], ["O", 0.1648, 0.8337, 0.642], ["O", 0.1789, 0.5255, 0.6891], ["Al", 0.648, 0.6601, 0.6652], ["O", 0.465, 0.6438, 0.846], ["O", 0.4694, 0.0023, 0.7404], ["Mg", 0.9201, 0.4536, 0.8262], ["O", 0.4053, 0.1459, 0.8084], ["Al", 0.4521, 0.486, 0.831], ["O", 0.6654, 0.8314, 0.9649], ["O", 0.9838, 0.804, 0.9051], ["Al", 0.1669, 0.6674, 0.664], ["O", 0.6333, 0.9812, 0.6884], ["Al", 0.9534, 0.8322, 0.8356], ["Al", 0.1002, 0.4261, 0.8861], ["Mg", 0.9902, 0.3387, 0.9485], ["O", 0.7214, 0.3716, 0.8492], ["O", 0.2685, 0.506, 0.9051], ["Al", 0.6672, 0.8376, 0.9278], ["O", 0.0142, 0.5126, 0.6403], ["Mg", 0.0066, 0.8181, 0.9481], ["O", 0.316, 0.9152, 0.9109], ["Al", 0.6119, 0.9865, 0.7272], ["Mg", 0.9166, 0.1291, 0.888], ["Mg", 0.5923, 0.4878, 0.7282], ["Mg", 0.9892, 0.8281, 0.6704], ["Al", 0.4771, 0.8256, 0.6664], ["O", 0.665, 0.5117, 0.687], ["O", 0.7766, 0.1371, 0.7409], ["O", 0.5002, 0.4998, 0.9618], ["O", 0.8259, 0.6723, 0.8584], ["Mg", 0.4033, 0.1227, 0.9258], ["O", 0.3267, 0.6899, 0.6403], ["O", 0.8267, 0.333, 0.6867], ["O", 0.6062, 0.8254, 0.7402], ["O", 0.755, 0.4767, 0.9031], ["Mg", 0.7487, 0.5875, 0.7897], ["O", 0.6764, 0.3455, 0.6427], ["Al", 0.2317, 0.6596, 0.7898], ["O", 0.4221, 0.526, 0.7345], ["O", 0.9715, 0.4091, 0.7385], ["Mg", 0.0887, 0.6173, 0.7222], ["O", 0.6535, 0.8232, 0.6414], ["O", 0.8848, 0.9367, 0.8544], ["O", 0.2866, 0.3306, 0.8227], ["O", 0.6567, 0.6909, 0.9049], ["O", 0.4914, 0.4279, 0.8661], ["O", 0.0175, 0.9962, 0.9635], ["O", 0.3297, 0.1533, 0.6416], ["O", 0.1604, 0.0066, 0.6884], ["Mg", 0.1311, 0.4152, 0.7602], ["Mg", 0.5185, 0.9749, 0.8846], ["Al", 0.3371, 0.5055, 0.6965], ["O", 0.5867, 0.1559, 0.9084], ["Mg", 0.3145, 0.9558, 0.8263], ["O", 0.1046, 0.4837, 0.8019], ["O", 0.336, 0.6822, 0.9634], ["O", 0.9179, 0.7823, 0.7983], ["O", 0.6625, 0.333, 0.9638], ["O", 0.4908, 0.6692, 0.683], ["Mg", 0.4605, 0.6436, 0.8883], ["Al", 0.8189, 0.495, 0.6704], ["Al", 0.4381, 0.6756, 0.7537], ["O", 0.5028, 0.8244, 0.9148], ["Mg", 0.3329, 0.5123, 0.9461], ["O", 0.4135, 0.6891, 0.7922], ["O", 0.8208, 0.6615, 0.6427], ["O", 0.8344, 0.9569, 0.9112], ["O", 0.0074, 0.508, 0.9641], ["O", 0.9875, 0.9957, 0.6423], ["Al", 0.5015, 0.7964, 0.8246], ["O", 0.4687, 0.1491, 0.6887], ["O", 0.0964, 0.2804, 0.8662], ["Mg", 0.0123, 0.3452, 0.6618], ["O", 0.8272, 0.1642, 0.6414], ["Mg", 0.1714, 0.161, 0.9435], ["O", 0.5631, 0.4783, 0.8047], ["Mg", 0.3025, 0.2246, 0.7856], ["Mg", 0.2781, 0.2696, 0.8689], ["O", 0.1317, 0.9081, 0.8477], ["O", 0.3162, 0.3308, 0.6909], ["O", 0.7938, 0.4307, 0.7929]]}, "definitions": "The barrier for holes is the channel's valence edge less the insulator's, and that for electrons is the insulator's conduction edge less the channel's. By our own rule, the glass's valence edge passes over one filled level for every 20 anions, which in oxides usually puts it 0.2 to 0.7 eV under the highest, and with nitrogen can put it further. Its conduction edge passes over up to as many empty levels that are spread over fewer than ten atoms.", "run_times": ["r²SCAN and HSE06 on the channel's crystal (8 atoms): 8 s on 16 vCPUs (Intel Xeon).", "melt, quench and vibrations of the glass with PET-MAD, 6 runs (132 atoms): 1,480 to 3,333 s each on 4 vCPUs (AMD EPYC, Intel Xeon).", "r²SCAN relaxation of the glass in the DFT code, 6 runs (132 atoms): 103 to 296 s each on 16 vCPUs (AMD EPYC).", "levels of the glass in the DFT code, once with HSE06 and twice with dielectric-dependent PBE0, 6 runs (132 atoms): 271 to 443 s each on 16 vCPUs (AMD EPYC).", "melt and quench of the insulator on the channel with PET-MAD, 10 runs (301 atoms): 919 to 1,281 s each on 16 vCPUs (AMD EPYC, Intel Xeon).", "r²SCAN relaxation of the stack in the DFT code, 10 runs (397 atoms): 138 to 260 s each on 16 vCPUs (AMD EPYC, Intel Xeon)."]}